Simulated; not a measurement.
{"formula": "Lu2Co3Ga9", "space_group": "Cmcm", "property": "Bader charges", "method": {"name": "r²SCAN, with Bader's analysis of the density", "program": "our DFT code", "known_error": "In our tests on over 100 crystals, our DFT code's and VASP's mean charges of an element differed by 0.01 e in the median, and by about 0.3 e at most, in perchlorates, where our DFT code's match a calculation with all the electrons."}, "notes": ["Sites are numbered by element in the order of the structure's list, and are given only where an element's atoms differ by 0.05 e or more.", "A Bader charge is not an oxidation state: in a salt it's usually smaller, and in an alloy it also counts how the atoms share the space.", "Our own script averages the atoms' charges, and gives any maximum of the density on a bond between two like atoms of a non-metal or metalloid to those atoms.", "Electrons between the atoms, as in an electride, count as an atom's unless the density has a maximum there."], "structure": {"cell": {"a": 12.512, "b": 7.242, "c": 9.26}, "sites": [["Lu", "8g", 0.1647, 0.1673, 0.25], ["Co", "4a", 0, 0, 0], ["Co", "8e", 0.3288, 0, 0], ["Ga", "4c", 0, 0.8797, 0.25], ["Ga", "8f", 0, 0.3341, 0.0614], ["Ga", "8g", 0.1076, 0.5572, 0.25], ["Ga", "16h", 0.1669, 0.167, 0.5716]], "relaxed_in": "r²SCAN", "starting_structure": "a calculated one from the Materials Project"}, "values": {"mean_charges_e": {"Lu": 1.55, "Co": -0.58, "Ga": -0.15}, "charges_of_unlike_sites_e": {"Ga1": -0.2, "Ga2": -0.06, "Ga3": -0.18, "Ga4": -0.17}, "mean_basin_volumes_Å3": {"Lu": 14.3, "Co": 14.0, "Ga": 15.5}}, "ground_state": {"method": "r²SCAN", "program": "our DFT code", "energy_above_hull_meV_per_atom": 0, "magnetic_order": "none"}, "run_times": {"this_property": ["Our DFT code, r²SCAN single point with Bader charges (28 atoms, 240 k-points): 96 s on 16 vCPUs (Intel Xeon)."]}}